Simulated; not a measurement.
{"formula": "CaRh2Ge", "space_group": "P6_3/mmc", "property": "relaxed structure and formation energy", "method": {"name": "r²SCAN", "program": "dft", "known_error": "On alloys and other crystals with few anions or none in our tests, it missed measured formation enthalpies by 0.05 eV per atom and volumes by 1.5% on average. Its competing phases and elements may have used any of our builds. Put on one zero, their energies agreed within 0.13 meV per atom in nine of ten, but about one magnetic run in fifty ended in another state."}, "notes": ["A learned potential took the relaxation's first steps, and DFT finished it. No distortion of lower symmetry was looked for, except any that an order of spins or orbitals brings, so the crystal may be unstable against one.", "The hull is built from a list of measured and predicted phases of these elements, in the same method. Most of those were relaxed by a learned potential and then loosely by DFT, which in a few left the potential's cell as it was.", "In our tests the cohesive energies of 22 transition metals missed by 0.4 eV per atom on average, and a compound carries its elements' errors in proportion.", "The states at the Fermi level are averaged over about 0.1 eV.", "A label such as Ca1 counts that element's sites, in the structure's order.", "The formation energy is relative to fcc Ca, fcc Rh and diamond Ge.", "Our list of phases has no other structure of this formula, so none was compared."], "structure": {"cell": {"a": 5.596, "c": 15.342}, "sites": [["Ca", "2c", "1/3", "2/3", 0.25], ["Ca", "4f", "1/3", "2/3", 0.0415], ["Rh", "12k", 0.1669, 0.3338, 0.6295], ["Ge", "2a", 0, 0, 0], ["Ge", "2b", 0, 0, 0.25], ["Ge", "2d", "1/3", "2/3", 0.75]], "relaxed_in": "r²SCAN", "before_relaxation": {"source": "a guess, made by putting other elements into another crystal's structure, and relaxing or resizing it with learned potentials", "space_group": "P6_3/mmc", "cell": {"a": 5.601, "c": 15.335}, "sites": [["Ca", "2c", "1/3", "2/3", 0.25], ["Ca", "4f", "1/3", "2/3", 0.041], ["Rh", "12k", 0.167, 0.334, 0.6289], ["Ge", "2a", 0, 0, 0], ["Ge", "2b", 0, 0, 0.25], ["Ge", "2d", "1/3", "2/3", 0.75]]}}, "values": {"formation_energy_eV_per_atom": -0.722, "energy_above_hull_meV_per_atom": 5, "cohesive_energy_eV_per_atom": 4.93, "band_gap_eV": 0.0, "states_at_fermi_level_per_eV_per_atom": 0.53, "unenhanced_sommerfeld_coefficient_mJ_per_K2_per_mol_of_atoms": 1.25, "density_g_per_cm3": 7.63, "volume_Å3_per_atom": 17.34, "magnetic_order": "none", "dimensions_of_bonding": 3, "is_polar": false, "nearest_neighbours_Å": {"Rh–Ge": 2.45, "Ca–Rh": 3.08, "Ca–Ca": 3.2}, "neighbours": {"Ca1": "2 Ca at 3.20 Å, 6 Ge at 3.23 Å and 12 Rh at 3.35 Å", "Ca2": "9 Rh (3 at 3.08 and 6 at 3.11 Å), 4 Ca (1 at 3.20 and 3 at 3.47 Å) and 3 Ge at 3.29 Å", "Rh": "3 Ge (1 at 2.45, 1 at 2.46 and 1 at 2.56 Å), 4 Rh (2 at 2.79 and 2 at 2.80 Å) and 5 Ca (1 at 3.08, 2 at 3.11 and 2 at 3.35 Å)", "Ge1": "6 Rh at 2.56 Å and 6 Ca at 3.29 Å [icosahedron]", "Ge2": "6 Rh at 2.46 Å, 3 Ca at 3.23 Å and 3 Ge at 3.23 Å", "Ge3": "6 Rh at 2.45 Å, 3 Ca at 3.23 Å and 3 Ge at 3.23 Å"}, "lowest_mixture_of_other_formulas": [{"formula": "Ca4Rh9Ge5", "space_group": "R-3m", "share_of_atoms": 0.75, "formation_energy_eV_per_atom": -0.743, "structure_is_by_analogy": true}, {"formula": "Ca2Rh3Ge", "space_group": "R-3m", "share_of_atoms": 0.25, "formation_energy_eV_per_atom": -0.68, "structure_is_from": "OQMD"}], "energy_above_that_mixture_meV_per_atom": 5}, "notes_on_the_results": {"notes": ["The relaxed crystal is itself among the listed phases, one built by analogy with a form of CaRh₂Si.", "No lower state came from starting with parallel spins."]}, "run_times": {"relaxation_and_ground_state": ["The learned potential PET-MAD, first guess at the structure, which DFT may not use (24 atoms): 13 s on 4 vCPUs (AMD EPYC).", "r²SCAN single point, 2 runs (24 atoms): 31 s (147 k-points, light settings) and 49 s (32 k-points, spin-polarised) on 4 vCPUs (Intel Xeon).", "r²SCAN single point, 3 runs (24 atoms): from 12 s (147 k-points, spin-polarised, light settings) to 25 s (324 k-points) on 16 vCPUs, summing to 54 s.", "r²SCAN relaxation (24 atoms, 147 k-points, 4 steps): 20 s on 16 vCPUs (Intel Xeon).", "r²SCAN single point with band energies (24 atoms, 147 k-points, bands at 71 k-points): 38 s on 16 vCPUs (Intel Xeon).", "Together these used 36 vCPU-minutes."]}}